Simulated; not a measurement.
{"formula": "Y2HfPt3Si4", "space_group": "P-4m2", "property": "orbital make-up of the electronic states", "method": {"name": "r²SCAN, with Löwdin's projections of the states", "program": "our DFT code", "known_error": "In our tests on 61 crystals, our DFT code and VASP agreed within 0.05 eV on a centre and 1 point on a share nine times in ten, but another choice of orbitals often changes a share by 10 to 60% of itself, and typically moves a centre by 0.1 eV, or by 0.3 for an early metal's d and 0.7 for a metal's p."}, "notes": ["Our DFT code projects the states on free atoms' orbitals, made orthogonal by Löwdin's method, and our own script averages over energy, so counts and shares are approximate.", "A shell's centre is the mean energy of the middle 80% of its filled states, over all its element's atoms, and its marks are the means around their 10% and 90% points. Its count includes its share of the bonds, so a formally empty shell has one too.", "Energies are from the Fermi level, and states are counted down to −12 eV, or −17 for Y 4d, Hf 5d and Si 3p. A shell may have gaps between its marks, so its centre is a mean and needn't be a level. Weight in a distant band can pull a mark far out, and the centre too.", "Densities of states are of both spins, and are converged to about 5%, except beside narrow peaks and in dips. Those at the Fermi level are averaged over about 0.1 eV, so beside a steep edge they take in its tail.", "The rest of the states lies in shells that aren't named, such as most elements' outer s, or in no orbital, as between the atoms. Most metals' empty p shells aren't projected on, so their neighbours' counts and shares take in part of that weight.", "The d shell of Y is wide enough to take in part of the neighbours' states, so its weight in the filled states and at the Fermi level can be too high.", "These states are calculated without spin–orbit coupling, which would split Hf 5d and Pt 5d."], "structure": {"cell": {"a": 4.137, "c": 10.549}, "sites": [["Y", "2g", 0, 0.5, 0.2627], ["Hf", "1a", 0, 0, 0], ["Pt", "1b", 0.5, 0.5, 0], ["Pt", "2g", 0, 0.5, 0.618], ["Si", "1c", 0.5, 0.5, 0.5], ["Si", "1d", 0, 0, 0.5], ["Si", "2g", 0, 0.5, 0.8461]], "relaxed_in": "r²SCAN", "starting_structure": "a calculated one from the Alexandria database"}, "values": {"filled_shells": {"Y 4d": {"electrons_per_atom": 2.1, "centre_eV": -2.85, "lower_mark_eV": -7.9, "upper_mark_eV": -0.5}, "Hf 5d": {"electrons_per_atom": 3.2, "centre_eV": -2.6, "lower_mark_eV": -6.8, "upper_mark_eV": -0.4}, "Pt 5d": {"electrons_per_atom": 8.9, "centre_eV": -4.57, "lower_mark_eV": -6.6, "upper_mark_eV": -2.3}, "Si 3p": {"electrons_per_atom": 3.0, "centre_eV": -3.85, "lower_mark_eV": -7.4, "upper_mark_eV": -0.9}}, "states_at_the_fermi_level_per_eV_per_atom": 0.32, "mean_states_per_eV_per_atom_in_ranges_from_the_fermi_level": {"−1.5 to 0 eV": 0.46, "−0.3 to 0 eV": 0.4, "0 to 0.3 eV": 0.25, "0 to 1.5 eV": 0.4}, "shares_at_the_fermi_level_percent": {"Hf 5d": 25, "Y 4d": 25, "Si 3p": 24, "Pt 5d": 16, "the rest": 11}, "states_at_the_fermi_level_per_eV_per_atom_of_its_element": {"Y 4d": 0.4, "Hf 5d": 0.8, "Pt 5d": 0.18, "Si 3p": 0.19}}, "ground_state": {"method": "r²SCAN", "program": "our DFT code", "energy_above_hull_meV_per_atom": 81, "magnetic_order": "none"}, "notes_on_the_results": {"notes": ["Within 1.5 eV of the Fermi level the density of states, per eV and atom and averaged over about 0.1 eV, is highest (0.73) at +0.75 eV. It stays above half of that from +0.58 to +1.38 eV. Within 1.5 eV of the Fermi level it is lowest (0.16) at +0.40 eV."]}, "run_times": {"this_property": ["Our DFT code, r²SCAN single point with density of states (10 atoms, 324 k-points, 1,792-point k-mesh for the density of states): 31 s on 16 vCPUs (AMD EPYC)."]}}